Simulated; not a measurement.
{"formula": "KAu2F7", "space_group": "C2/c", "property": "refractive index and optical absorption", "method": {"name": "r²SCAN by independent particles, moved to HSE06's gap, without excitons, local fields, phonons or spin–orbit coupling", "program": "dft", "known_error": "In our tests on 54 crystals with direct gaps over 1.2 eV, it missed the refractive index measured below the gap by 3% on average, while Abbe numbers were about a quarter too high, and absorption near the edge was often only half the measured."}, "notes": ["If p, d or f levels of Au form a band edge, spin–orbit coupling mixes them, which can brighten a weak or forbidden transition, though not one that parity forbids, and can shrink the spread between polarisations.", "If this gap lies between the filled and the empty d levels of Au, excitations within that shell can absorb light far below it.", "The onsets share the error of HSE06's gap. In our one test on a compound with trivalent Cu, Ag or Au, the mixed-valent AgO, HSE06's gap was a few tenths of an eV narrower than the measured one, though it often overstates other metals' gaps between d levels.", "Coordinates of k are in the reciprocal axes of the conventional cell.", "The remaining notes are on the crystal's structure and ground state.", "In our tests on compounds of Rh, Ir, Pd, Pt or Au with oxygen or a halogen, the gap in r²SCAN was typically 30 to 50% narrower than HSE06's, which may itself be too wide.", "With spin–orbit coupling a gap in r²SCAN is usually too narrow, so it needn't be nearer the real one than the gap without."], "caution": "Some of these results are doubtful; see the notes after them.", "structure": {"cell": {"a": 10.484, "b": 9.325, "c": 7.337, "beta": 109.67}, "sites": [["K", "4e", 0, 0.1726, 0.25], ["Au", "8f", 0.1799, 0.4174, 0.8603], ["F", "4e", 0, 0.6795, 0.25], ["F", "8f", 0.1427, 0.0039, 0.0317], ["F", "8f", 0.0995, 0.4186, 0.4388], ["F", "8f", 0.2627, 0.2513, 0.7905]], "relaxed_in": "r²SCAN", "starting_structure": "a guess, made by putting other elements into another crystal's structure, and relaxing or resizing it with learned potentials"}, "values": {"refractive_index_at_long_wavelengths": 1.62, "electronic_permittivity": 2.64, "refractive_index_at_589_nm": 1.65, "refractive_index_at_589_nm_by_polarisation": {"at 7° from c": 1.52, "along b": 1.68, "nearly perpendicular to the bc plane": 1.75}, "birefringence_at_long_wavelengths": 0.208, "birefringence_at_589_nm": 0.23, "abbe_number": 34, "onset_of_direct_absorption_at_1_per_μm_eV": 4.23, "onset_above_band_gap_eV": 0.14, "onset_of_direct_absorption_at_10_per_μm_eV": 4.79, "direct_absorption_at_589_nm_per_μm": 0, "efficiency_of_an_ideal_solar_cell_0.5_μm_thick_by_direct_absorption_percent": 0.0}, "ground_state": {"method": "r²SCAN", "program": "dft", "energy_above_hull_meV_per_atom": 15, "magnetic_order": "none"}, "notes_on_the_results": {"notes": ["Every transition is moved up by 1.64 eV, which makes the least direct gap 4.11 eV, as in HSE06. The band gap in HSE06 is 4.09 eV, and without phonons nothing is absorbed between the two.", "The transition across r²SCAN's least direct gap, at a point near k = (0.56, 0, −0.25), is forbidden or nearly so: its Kane energy 2|p|²/m is under 0.01 eV. No transition at that point up to 3.0 eV higher has a mean Kane energy of 1 eV.", "Some polarisation reaches 1 per μm at 4.19 eV, and at 4.34 eV all of them do, a spread of 0.15 eV. The first polarisation lies perpendicular to the bc plane and the last along b, 90° apart. In between, the strongest absorption falls back to 1.6 per μm, at 4.31 eV.", "Up to 11 eV, the mean ε₂, smoothed by 0.1 eV, has 5 peaks, of which the lowest in energy and the most prominent are 0.63 at 5.1 eV, 2.4 at 7.0 eV, 6.6 at 7.7 eV and 1.6 at 8.6 eV.", "Spin–orbit coupling, which is left out, narrows the least direct gap by 0.11 eV, and may move the onsets by as much.", "In hindsight, the test on AgO probably shows no error of HSE06's.", "The remaining notes are on the crystal's structure and ground state.", "The crystal's relaxation moved far from the starting structure."]}, "run_times": {"this_property": ["HSE06 single point with band energies (20 atoms, 45 k-points, bands at 8 k-points): 50 s on 16 vCPUs (Intel Xeon).", "r²SCAN single point with independent-particle optics (20 atoms, 48 k-points, 165 bands, k·p interpolation between the k-points): 1.7 min on 4 vCPUs (Intel Xeon).", "r²SCAN single point with independent-particle optics (20 atoms, 48 k-points, 1 k-point for the optics, 31 empty bands): 36 s on 4 vCPUs (Intel Xeon).", "Together these used 23 vCPU-minutes."]}}